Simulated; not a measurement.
{"material": "amorphous Si₈₆La₁₄ oxynitride with 62% N", "family": "silicate glasses and oxynitrides", "design": {"base": "Si", "second": "La", "second_percent": 14, "third": null, "third_percent": 0, "fourth": null, "fourth_percent": 0, "nitrogen": 62}, "nominal_atomic_percent": {"La": 5.66, "N": 36.93, "O": 22.64, "Si": 34.77}, "method": "One cell of this glass, which learned potentials quenched from the melt and DFT then relaxed. One cell's values scatter about the glass's. Springs kept the hot anions from pairing. So fast a quench leaves more disorder than a real glass has, and the composition may really crystallise or unmix. VASP then calculated the cells in r²SCAN+rVV10 at one k-point, without spin. A cell counts as relaxed if no force is over 0.15 eV/Å. A learned potential proposes how the ions follow a strain or a field, and directions in which it slides are pinned. That can leave one cell's modulus a fifth too high. The moduli are Voigt's averages, an upper bound. Neighbours are counted within 1.32 times the cation's usual distance to its three nearest anions, and their means are over the cations. The mean bond length averages each kind of bond's median. The formation energy is from the elements' crystals and molecules, whose runs had their own cutoff and k-meshes, with no correction. The electrons' responses are plain r²SCAN's. The spectrum is of independent electrons on a finer mesh, with the empty bands raised by HSE06's shift. Tauc's line is fitted where α is 30,000 to 200,000 per cm, and no gap is given where it ends well below the cells' lowest transitions. The index is at 633 nm, from ε∞ in a finite field, with that spectrum's dispersion.", "check_against_measurements": {"summary": "Against measurements on dense films and bulk glasses of oxides and oxynitrides, this method's mean error, and its root-mean-square error in a change, were: density 1% low and 5% (45 cases); Young's modulus 18% low and 21% (29 cases); index 1% high and 3% (34 cases); dielectric constant κ 3% low and 37% (76 cases); Tauc gap 13% low and 23% (31 cases, and 1 with no value). Over amorphous materials of all sorts, they were 1% high and 2% for 50 bond lengths, and 1% high and 13% for 53 coordination numbers. No formation energy or thermal conductivity was compared.", "properties": {"density": {"bar": "met", "least_change_taken_as_resolved": "12%"}, "Young's modulus": {"bar": "missed, with an error in a change of 21% (23% among films), against a bar of 11% and 64% for predicting no change", "least_change_taken_as_resolved": "26%"}, "refractive index": {"bar": "missed, with an error in a change of 4.1% among films, against a bar of 3.5% and 19% for predicting no change", "least_change_taken_as_resolved": "7%"}, "dielectric constant κ": {"bar": "missed, with an error in a change of 37% (45% among films), against a bar of 15% and 90% for predicting no change", "least_change_taken_as_resolved": "45%"}, "Tauc gap": {"bar": "missed, with an error in a change of 23%, against a bar of 9% and 39% for predicting no change", "least_change_taken_as_resolved": "26%"}, "mean bond length": {"bar": "missed, with an error in a change of 2.7% among films, against a bar of 2% and 22% for predicting no change", "least_change_taken_as_resolved": "4%"}, "mean coordination number": {"bar": "missed, with an error in a change of 13% (15% among films), against a bar of 10% and 69% for predicting no change", "least_change_taken_as_resolved": "17%"}}}, "atoms_in_the_cell": {"La": 5, "N": 37, "O": 22, "Si": 35}, "density_g_per_cm3": 3.435, "youngs_modulus_gpa": 161.803, "mean_coordination": 4.325, "mean_bond_length_angstrom": 1.873, "formation_energy_ev_per_atom": -1.798, "bulk_modulus_gpa": 119.046, "shear_modulus_gpa": 63.528, "failures": [], "structure_from_the_learned_potential": {"cubic_cell_side_angstrom": 10.729, "positions_angstrom": {"La": [[2.641, 8.225, 1.126], [2.622, 6.258, 4.7], [4.1, 2.78, 8.818], [9.388, 7.894, 9.889], [0.54, 9.472, 6.054]], "N": [[4.792, 5.473, 4.777], [4.359, 1.075, 3.779], [4.617, 7.248, 10.495], [0.399, 3.885, 0.049], [10.519, 1.272, 0.981], [6.941, 1.235, 1.692], [0.442, 6.563, 3.364], [8.594, 2.827, 5.473], [2.025, 0.409, 2.126], [5.827, 3.082, 5.02], [7.529, 4.651, 6.748], [10.582, 1.603, 9.251], [4.57, 8.916, 7.947], [2.02, 0.157, 4.871], [6.53, 10.274, 6.665], [6.813, 7.404, 6.483], [0.375, 1.894, 6.267], [8.412, 3.966, 9.402], [8.44, 6.52, 8.414], [3.455, 9.127, 3.106], [1.709, 0.181, 7.876], [4.386, 1.58, 6.718], [1.644, 6.137, 0.883], [8.761, 9.791, 0.788], [8.144, 0.898, 9.945], [5.677, 7.705, 2.313], [6.076, 9.509, 10.67], [3.15, 10.156, 10.261], [9.671, 7.482, 5.775], [7.02, 5.881, 3.826], [8.857, 9.077, 7.738], [6.834, 2.186, 7.722], [0.142, 1.849, 3.817], [9.147, 0.119, 5.534], [5.134, 8.232, 5.023], [8.702, 7.767, 3.051], [5.839, 3.774, 2.301]], "O": [[1.061, 5.563, 8.875], [0.277, 9.879, 10.018], [7.35, 7.019, 0.777], [6.05, 10.077, 3.043], [10.223, 4.429, 7.103], [9.662, 5.797, 0.795], [10.37, 10.067, 2.982], [3.307, 4.795, 9.987], [1.686, 3.108, 8.133], [5.238, 0.558, 8.943], [5.849, 5.148, 8.949], [8.433, 3.491, 1.208], [1.928, 5.07, 6.379], [3.728, 6.408, 8.068], [2.785, 2.807, 4.94], [9.447, 5.157, 4.598], [1.987, 8.341, 8.852], [6.305, 2.798, 10.395], [2.326, 1.975, 10.638], [4.495, 0.928, 1.194], [2.456, 7.972, 6.326], [10.685, 8.086, 1.288]], "Si": [[8.477, 7.505, 6.998], [1.734, 9.944, 9.191], [4.346, 2.161, 5.121], [9.381, 4.278, 0.144], [0.35, 0.77, 2.509], [5.918, 7.884, 0.615], [9.712, 6.748, 4.265], [5.734, 0.869, 7.373], [0.652, 2.253, 10.61], [7.053, 3.085, 6.207], [5.859, 4.467, 3.816], [6.847, 2.949, 1.307], [5.714, 8.743, 6.576], [7.33, 0.004, 0.493], [0.844, 1.623, 7.865], [9.516, 8.989, 2.127], [7.556, 2.42, 9.334], [1.502, 1.761, 4.969], [7.255, 6.978, 2.536], [4.485, 5.968, 9.443], [9.081, 4.4, 5.959], [5.07, 8.828, 3.442], [4.785, 9.796, 9.485], [9.797, 0.403, 10.385], [8.228, 10.179, 6.677], [1.631, 5.081, 10.34], [6.001, 6.652, 5.082], [3.16, 7.893, 7.751], [0.215, 6.45, 1.721], [2.998, 10.696, 3.558], [1.026, 4.577, 7.55], [7.528, 5.131, 8.402], [5.507, 0.813, 2.54], [2.98, 0.71, 0.759], [9.749, 1.65, 5.186]]}}, "structure_relaxed_by_dft": {"cubic_cell_side_angstrom": 10.719, "positions_angstrom": {"La": [[2.658, 8.222, 1.128], [2.631, 6.247, 4.68], [4.101, 2.772, 8.824], [9.37, 7.891, 9.891], [0.539, 9.459, 6.041]], "N": [[4.792, 5.459, 4.761], [4.362, 1.07, 3.779], [4.604, 7.24, 10.472], [0.396, 3.891, 0.045], [10.516, 1.272, 0.979], [6.939, 1.232, 1.701], [0.454, 6.587, 3.37], [8.581, 2.833, 5.455], [2.026, 0.413, 2.131], [5.822, 3.073, 5.021], [7.529, 4.651, 6.746], [10.563, 1.608, 9.244], [4.56, 8.903, 7.936], [2.023, 0.168, 4.873], [6.523, 10.264, 6.655], [6.831, 7.411, 6.463], [0.369, 1.903, 6.264], [8.399, 3.96, 9.402], [8.435, 6.521, 8.413], [3.446, 9.115, 3.109], [1.713, 0.194, 7.873], [4.366, 1.571, 6.719], [1.651, 6.142, 0.885], [8.758, 9.793, 0.797], [8.132, 0.889, 9.937], [5.662, 7.683, 2.311], [6.071, 9.486, 10.662], [3.146, 10.153, 10.249], [9.675, 7.483, 5.775], [7.015, 5.858, 3.816], [8.858, 9.079, 7.728], [6.824, 2.183, 7.715], [0.147, 1.855, 3.815], [9.136, 0.128, 5.522], [5.126, 8.201, 5.019], [8.692, 7.762, 3.049], [5.806, 3.749, 2.297]], "O": [[1.058, 5.58, 8.868], [0.276, 9.87, 10.01], [7.342, 6.997, 0.776], [6.047, 10.051, 3.05], [10.212, 4.434, 7.103], [9.656, 5.796, 0.801], [10.368, 10.06, 2.986], [3.304, 4.786, 9.969], [1.686, 3.12, 8.135], [5.241, 0.549, 8.936], [5.844, 5.14, 8.932], [8.419, 3.493, 1.217], [1.919, 5.08, 6.364], [3.719, 6.397, 8.045], [2.786, 2.811, 4.921], [9.449, 5.158, 4.593], [1.973, 8.334, 8.827], [6.292, 2.782, 10.389], [2.331, 1.982, 10.635], [4.492, 0.909, 1.203], [2.448, 7.971, 6.302], [10.677, 8.085, 1.289]], "Si": [[8.485, 7.509, 7.0], [1.731, 9.939, 9.183], [4.338, 2.15, 5.123], [9.368, 4.274, 0.146], [0.351, 0.777, 2.506], [5.905, 7.862, 0.612], [9.713, 6.751, 4.264], [5.724, 0.865, 7.362], [0.648, 2.259, 10.6], [7.049, 3.088, 6.203], [5.86, 4.448, 3.809], [6.837, 2.937, 1.307], [5.712, 8.732, 6.568], [7.32, 10.719, 0.496], [0.839, 1.63, 7.862], [9.505, 8.987, 2.129], [7.547, 2.411, 9.324], [1.498, 1.769, 4.969], [7.248, 6.963, 2.535], [4.478, 5.956, 9.421], [9.076, 4.398, 5.952], [5.057, 8.805, 3.443], [4.779, 9.777, 9.479], [9.786, 0.406, 10.378], [8.222, 10.175, 6.662], [1.626, 5.086, 10.331], [6.003, 6.631, 5.085], [3.153, 7.888, 7.733], [0.22, 6.451, 1.724], [2.994, 10.684, 3.561], [1.027, 4.586, 7.546], [7.531, 5.128, 8.4], [5.513, 0.805, 2.547], [2.977, 0.707, 0.761], [9.74, 1.658, 5.178]]}}, "run_times": ["melt and quench on the learned potential PET-MAD-S 1.6 (with VASP's single points, to correct its pressure), 6 runs (99 to 104 atoms): 4,531 to 8,458 s each on 4 vCPUs (AMD EPYC, Intel Xeon).", "r²SCAN+rVV10 relaxation in VASP, 6 runs (99 to 104 atoms): 213 to 1,697 s each on 16 vCPUs (AMD EPYC).", "r²SCAN response to a field in VASP, 4 runs (99 to 104 atoms): 827 to 1,804 s each on 16 vCPUs (AMD EPYC).", "r²SCAN+rVV10 force constants in VASP, 4 runs (99 to 104 atoms): 442 to 691 s each on 16 vCPUs (AMD EPYC, Intel Xeon).", "r²SCAN+rVV10 elastic constants in VASP, 6 runs (99 to 104 atoms): 800 to 1,397 s each on 16 vCPUs (AMD EPYC, Intel Xeon).", "HSE06 levels in VASP, 4 runs (99 to 104 atoms): 191 to 208 s each on 16 vCPUs (AMD EPYC, Intel Xeon).", "r²SCAN optical spectrum in VASP, 4 runs (99 to 104 atoms): 741 to 938 s each on 16 vCPUs (AMD EPYC)."]}